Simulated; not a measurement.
{"formula": "Fe8Ga", "space_group": "I4/mmm", "property": "magnetic moments under pressure", "method": {"name": "r²SCAN, from cells of slightly less and more volume with the shape and atoms relaxed, at 0 K", "program": "dft", "known_error": "In our tests of r²SCAN on three strongly magnetic metals, the net moment's fall with pressure was within 12% of the measured one in two of them, but three times too small in YFe₂, and in 29 crystals whose d ln m/d ln V was 1 or more, another meta-GGA found no magnetic order in half, and typically differed by a factor of two in the rest."}, "notes": ["The remaining notes are on the crystal's structure and ground state.", "r²SCAN puts the magnetic metals Cr, Fe and Co too low in energy beside many of their compounds, so one that has been made can seem unstable, most of all where that element is among its competing phases.", "r²SCAN can give a metal moments that are too large, or that the real one lacks, and can choose the wrong order."], "caution": "Some of these results are doubtful; see the notes after them.", "values": {"log_moment_slope_with_log_volume": 0.63, "hydrostatic_bulk_modulus_GPa": 161}, "structure": {"cell": {"a": 8.518, "c": 2.968}, "sites": [["Fe", "8h", 0.3305, 0.3305, 0], ["Fe", "8i", 0.3337, 0, 0], ["Ga", "2a", 0, 0, 0]], "relaxed_in": "r²SCAN", "starting_structure": "a calculated one from the Alexandria database"}, "ground_state": {"method": "r²SCAN", "program": "dft", "energy_above_hull_meV_per_atom": 18, "magnetic_order": "ferromagnetic"}, "notes_on_the_results": {"notes": ["With 2% less and more volume (steps of 0.02 in ln V), and the shape and atoms relaxed, in the same magnetic order, the pressure changes by +3.39 and −3.07 GPa, which is a bulk modulus of 161 GPa. Each 1% of volume changes a by 0.29% and c by 0.42%.", "The integral of the spin density's size, which is 2.61 μB per atom, changes by −1.27% when squeezed and by +1.27% when stretched, so d ln m/d ln V is 0.63. The net moment changes by −0.231 and +0.237 μB per formula unit.", "Its elastic constants didn't settle whether the structure is mechanically stable, and these results are for it with its symmetry kept."]}, "run_times": {"this_property": ["r²SCAN relaxation in a fixed cell, 5 runs (9 atoms, 768 k-points, spin-polarised): from 15 s (1 step) to 21 s (3 steps) on 16 vCPUs (AMD EPYC), summing to 91 s."]}}